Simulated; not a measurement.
{"formula": "NiAgSb6", "space_group": "C2/m", "property": "plasma frequency and Fermi velocity", "method": {"name": "r²SCAN+rVV10", "program": "The DFT code and BoltzTraP2 26.3.1", "known_error": "In our tests on 28 metals, its plasma frequencies missed the measured ones by 13% in the median and were mostly too high, most of all in the magnets Fe and FeSn, at 1.7 and 2.6 times the measured."}, "notes": ["BoltzTraP2 interpolated the bands from 2858 irreducible k-points. The sums over the Fermi surface are at 300 K, without spin–orbit coupling. The plasma frequency is Drude's, unscreened. All electrons are taken to have one mean free path λ, which isn't calculated. Correlations that make electrons heavier are left out."], "structure": {"cell": {"a": 13.278, "b": 9.378, "c": 9.488, "beta": 134.38}, "sites": [["Ni", "4e", 0.25, 0.25, 0], ["Ag", "4f", 0.25, 0.25, 0.5], ["Sb", "4i", 0.1391, 0, 0.2888], ["Sb", "4i", 0.1677, 0, 0.0109], ["Sb", "8j", 0.0146, 0.3444, 0.861], ["Sb", "8j", 0.1539, 0.1552, 0.6697]], "relaxed_in": "r²SCAN+rVV10", "starting_structure": "a calculated one from the Alexandria database"}, "values": {"plasma_frequency_eV": 3.65, "rms_fermi_velocity_1e5_m_per_s": 5.21, "resistivity_times_mean_free_path_1e-16_ohm_m2": 20.8, "lowest_plasma_frequency_eV": 3.43, "highest_plasma_frequency_eV": 3.9, "resistivity_times_mean_free_path_along_best_axis_1e-16_ohm_m2": 18.2, "resistivity_times_mean_free_path_along_worst_axis_1e-16_ohm_m2": 23.4}, "ground_state": {"method": "r²SCAN+rVV10", "program": "dft", "energy_above_hull_meV_per_atom": 89, "magnetic_order": "none"}, "notes_on_the_results": {"notes": ["The plasma frequency is 3.90 eV along b, 3.60 at 16° from c and 3.43 at 16° from the normal to the bc plane, with a root mean square of 3.65. On their own k-mesh, these sums have 0.50 states per eV and atom at the Fermi level.", "The resistivity times λ is 18.2 × 10⁻¹⁶ Ω m² along b, 21.5 at 7° from c and 23.4 at 7° from the normal to the bc plane, with a harmonic mean of 20.8."]}, "run_times": {"this_property": ["r²SCAN+rVV10 single point with band energies, 11 runs (16 atoms, 105 k-points): from 28 s (bands at 57 k-points) to 3.2 min (bands at 1,062 k-points) on 16 vCPUs (Intel Xeon), summing to 22 min.", "BoltzTraP2, band interpolation and Boltzmann transport, 5 runs (16 atoms, 6 bands): from 4 s (57 irreducible k-points) to 39 s (2,858 irreducible k-points) on 4 vCPUs (AMD EPYC), summing to 59 s.", "Together these used 5.9 vCPU-hours."]}}